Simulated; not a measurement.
{"formula": "Sr2PdPt4Ge3", "space_group": "P-4m2", "property": "electric field gradients and quadrupole couplings", "method": {"name": "r²SCAN", "program": "our DFT code", "known_error": "These runs use's own PAW data, which differ from the ground state's."}, "notes": ["The gradients are for atoms at rest. Vzz is the tensor's principal value of largest size. A coupling is the size of eQVzz/h, for the isotope's tabulated quadrupole moment Q (Stone, IAEA, INDC(NDS)-0833, 2021). A site's number counts its element's sites in the structure's order.", "Spin–orbit coupling is left out, which can move the gradients at and beside Pt. In our tests it moved some heavy elements' by next to nothing, and Bi's in Bi₂Se₃ by over half."], "caution": "Some of these results are doubtful; see the notes after them.", "structure": {"cell": {"a": 4.351, "c": 10.413}, "sites": [["Sr", "2g", 0, 0.5, 0.2437], ["Pd", "1a", 0, 0, 0], ["Pt", "1c", 0.5, 0.5, 0.5], ["Pt", "1d", 0, 0, 0.5], ["Pt", "2g", 0, 0.5, 0.8574], ["Ge", "1b", 0.5, 0.5, 0], ["Ge", "2g", 0, 0.5, 0.6241]], "relaxed_in": "r²SCAN", "starting_structure": "a calculated one from the Alexandria database"}, "values": {"sites": {"Sr": {"Vzz_1e21_V_per_m2": 1.74, "asymmetry": 0.28, "isotope": "87Sr", "quadrupole_coupling_size_MHz": 12.8, "highest_NQR_line_MHz": 2.12}, "Pd": {"Vzz_1e21_V_per_m2": -1.23, "asymmetry": 0.0, "isotope": "105Pd", "quadrupole_coupling_size_MHz": 19.5, "highest_NQR_line_MHz": 5.86}, "Pt1": {"Vzz_1e21_V_per_m2": 8.34, "asymmetry": 0.0, "Vzz_axis": "along c"}, "Pt2": {"Vzz_1e21_V_per_m2": 10.0, "asymmetry": 0.0, "Vzz_axis": "along c"}, "Pt3": {"Vzz_1e21_V_per_m2": -8.15, "asymmetry": 0.13, "Vzz_axis": "along c (towards a neighbouring Ge)"}, "Ge1": {"Vzz_1e21_V_per_m2": -5.13, "asymmetry": 0.0, "isotope": "73Ge", "quadrupole_coupling_size_MHz": 24.3, "highest_NQR_line_MHz": 4.05}, "Ge2": {"Vzz_1e21_V_per_m2": -4.74, "asymmetry": 0.2, "isotope": "73Ge", "quadrupole_coupling_size_MHz": 22.5, "highest_NQR_line_MHz": 3.73}}}, "ground_state": {"method": "r²SCAN", "program": "our DFT code", "energy_above_hull_meV_per_atom": 53, "magnetic_order": "none"}, "notes_on_the_results": {"notes": ["By Löwdin's projections in our DFT code, Pt1's d orbitals hold 9.01 electrons, and dxy + dx²−y² − (dxz + dyz)/2 − dz² is −0.06, with z along the axis of Vzz; Pt2's d orbitals hold 9.02 electrons, and dxy + dx²−y² − (dxz + dyz)/2 − dz² is −0.06, with z along the axis of Vzz; Pt3's d orbitals hold 9.04 electrons, and dxy + dx²−y² − (dxz + dyz)/2 − dz² is +0.11, with z along the axis of Vzz. These counts move charge from anions to cations, so they compare only between sites with like neighbours, and to about 0.03 electron. A positive imbalance makes Vzz more positive, but uneven p orbitals, which aren't counted, often outweigh it.", "The gradient at Pd, Pt1, Pt2 and Pt3 is what is left of large parts that cancel. In our repeats of gradients over 0.3 × 10²¹ V/m² that passed our other checks, our DFT code's and VASP's sizes differed by over a quarter at 3 of 36 sites of Pd.", "At Sr, Pd, Ge1 and Ge2, a coarser mesh of k-points may change the gradient by up to a quarter, or by 0.04 × 10²¹ V/m² where it is small.", "We haven't compared a gradient at Pt1, Pt2 and Pt3 with measurement, so the known error doesn't cover it."]}, "run_times": {"this_property": ["Our DFT code, r²SCAN single point with electric field gradients (10 atoms, 1,960 k-points): 2.1 min on 4 vCPUs (Intel Xeon).", "Our DFT code, r²SCAN single point with electric field gradients on a coarser k-mesh as a check (10 atoms, 968 k-points): 2.2 min on 4 vCPUs (Intel Xeon).", "Our DFT code, r²SCAN single point (10 atoms, 432 k-points): 37 s on 4 vCPUs (AMD EPYC).", "Together these used 19 vCPU-minutes."]}}